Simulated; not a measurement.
{"formula": "Ba5SiO4Br6", "space_group": "C2/c", "property": "effective masses", "method": {"name": "r²SCAN+rVV10 without spin–orbit coupling or phonons, as the bare bands' conductivity masses, averaged over each edge's carriers at 300 K", "program": "The DFT code and BoltzTraP2 26.3.1", "known_error": "We have no test on bands as narrow as its holes', whose masses depend strongly on the functional, and whose real carriers often hop as small polarons, while in our tests the electrons' masses of 12 semiconductors were 8% off HSE06's."}, "notes": ["A carrier's mass is the harmonic mean over directions.", "The distance to the next band is the least at one k-point, among the states within 0.1 eV of the edge.", "A density-of-states mass gives the effective density of states at 300 K, and can lie under the conductivity mass where a band isn't parabolic.", "The remaining notes are on the crystal's structure and ground state.", "The gap in r²SCAN+rVV10 is typically 20 to 30% too narrow, by our tests."], "values": {"electron_mass_mₑ": 0.61, "electron_masses_by_direction_mₑ": {"at 4° from [10−1]": 0.47, "at 9° from [101]": 0.7, "along b": 0.75}, "electron_density_of_states_mass_mₑ": 0.56, "effective_density_of_conduction_states_at_300_K_per_cm3": 1e+19, "conduction_bottom_at": "Γ", "distance_to_the_next_conduction_band_eV": 0.14, "hole_mass_mₑ": 5.0, "hole_masses_by_direction_mₑ": {"at 10° from the normal to the ab plane": 3.2, "along b": 5.6, "at 10° from a": 8.9}, "hole_density_of_states_mass_mₑ": 4.0, "effective_density_of_valence_states_at_300_K_per_cm3": 2e+20, "valence_top_at": "Γ", "distance_to_the_next_valence_band_eV": 0.01}, "structure": {"cell": {"a": 9.69, "b": 15.154, "c": 12.073, "beta": 105.18}, "sites": [["Ba", "4e", 0, 0.7095, 0.25], ["Ba", "8f", 0.0501, 0.122, 0.4839], ["Ba", "8f", 0.1598, 0.4242, 0.1349], ["Si", "4e", 0, 0.9251, 0.25], ["O", "8f", 0.0773, 0.0195, 0.8658], ["O", "8f", 0.1185, 0.1402, 0.7158], ["Br", "4c", 0.25, 0.25, 0], ["Br", "4e", 0, 0.2564, 0.25], ["Br", "8f", 0.134, 0.3496, 0.5507], ["Br", "8f", 0.1879, 0.4678, 0.8675]], "relaxed_in": "r²SCAN+rVV10", "starting_structure": "a calculated one from the Materials Project"}, "ground_state": {"method": "r²SCAN+rVV10", "program": "dft", "energy_above_hull_meV_per_atom": 0, "magnetic_order": "none"}, "run_times": {"this_property": ["r²SCAN+rVV10 single point with band energies, 6 runs (32 atoms, 12 k-points): from 11 s (bands at 5 k-points) to 3.6 min (bands at 320 k-points) on 16 vCPUs (AMD EPYC), summing to 11 min.", "BoltzTraP2, band interpolation and Boltzmann transport (32 atoms, 14 bands, 415 irreducible k-points): 10 s on 4 vCPUs (Intel Xeon).", "Together these used 3.1 vCPU-hours."]}}